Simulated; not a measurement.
{"material": "amorphous SiO₂/largely crystalline HfO₂ with an oxide layer of 75% Cs and 25% Ga", "family": "dipole layers between amorphous silica and largely crystalline hafnia", "design": {"dopant": "Ga", "codopant": "Cs", "share": 75}, "added_cations_1e14_per_cm2": {"Cs": 5.44, "Ga": 1.81}, "method": "Learned potentials made this structure. NEP89 quenched the two films, and PET-MAD relaxed them, and then, with every mass set to 25 u, melted the middle of the stack at 5000 K, held it at 3200 K for 4.5 ps, cooled it to 1400 K in 9 ps and then to 100 K, and relaxed it. r²SCAN at 500 eV (PAW, Γ point, dipole correction) then relaxed it for up to 12 steps, towards 0.12 eV/Å. Atoms tagged 0 stayed where the potentials put them, and those tagged 2 moved as one body. The undoped stacks' and crystalline oxides' values were calculated beforehand in the DFT code, with the same PAW files. A threshold shift is the vacuum step of a blank, which is the same stack with a layer of HfO₂, less this stack's.", "check_against_measurements": "This method missed its check: for six elements, differences between mean shifts were 0.32 V off, where 0.25 was allowed and predicting no change gives 0.44. That supports a large change's direction, and not its size. The other quantities are unchecked. No measured shift was compared for Cs. No measured shift was compared for Ga.", "limits": "There is no silicon channel, gate metal or fixed charge, and the layer was put at the interface by hand. The potentials have no explicit long-range electrostatics. PET-MAD's energies favour large dipoles more than r²SCAN's do, so it probably exaggerates differences between layers. The slab's free faces can set its gap. The melt's height is fixed by an assumed volume for each oxide, which the added thickness mostly repeats.", "note": "This is one small glass. Its step scatters from glass to glass by 0.6 to 1.2 V, depending on the layer, so only the mean of many is a prediction. A state's shares are as the DFT code divides it among the atoms, and another division would give other shares.", "zero_of_the_shifts": "The blank only adds HfO₂ to HfO₂, which should shift nothing, yet its vacuum step lies 0.26 ± 0.05 V from that of the stack with no layer, for an unknown cause. So the zero of these shifts is unsure by about that much, and those from the blank were mostly more negative than the measured ones.", "threshold_shift_of_all_cells_V": {"mean": -1.679, "standard_error": 0.126, "cells": 123, "mean_from_the_stack_with_no_layer": -1.419}, "r2SCAN": {"vacuum_step_hafnia_less_silica_eV": 0.682, "slab_gap_eV": 3.274, "highest_filled_state_shares": {"O": 0.94, "Si": 0.0, "Hf": 0.05, "Cs": 0.01, "Ga": 0.0}, "lowest_empty_state_shares": {"O": 0.7, "Si": 0.19, "Hf": 0.01, "Cs": 0.09, "Ga": 0.01}, "threshold_shift_V": -1.632, "largest_force_left_eV_per_angstrom": 0.083, "dopants": {"Cs": {"effective_coordination_number": 4.35, "oxygen_bond_angstrom": 2.957, "share_of_its_oxygens_on_Si": 0.32, "share_of_its_oxygens_on_Hf": 0.68}, "Ga": {"effective_coordination_number": 4.33, "oxygen_bond_angstrom": 1.889, "share_of_its_oxygens_on_Si": 0.11, "share_of_its_oxygens_on_Hf": 0.89}}, "Si_O_Si_bridges": 47, "oxygens_on_one_Si": 2, "O_O_bonds": 0}, "structure_from_the_learned_potentials": {"cell_angstrom": [10.5, 10.5, 30.0], "elements": "O O O O Si O O Si O O O Si O O Si O O Si O O O O O O O O O O Si O Si O Si O O Si O Si O O O O Si O Si O O Si O O Si Si Si O O Si O O O O O Si Si O Si Si O Si Si Si O O O O O O O O O O Hf Hf Hf Hf Hf O Hf O O Hf Hf O O O O O O O O Hf O O O Hf Hf O Hf O O Hf Hf O Hf O O Hf O O O O O O Hf O O Hf Hf Hf O O Hf Hf Hf O Hf O O O O O O O O O O Cs Ga Cs O O Cs Ga O O Cs O Cs Cs", "tags": "01000010101100001000110010110110011101110110101010101000111111100011011021212121222121112212122222112212122111122221211112211211211122221111122111111111111111", "positions_angstrom": [[1.927, 1.31, 7.683], [8.404, 8.629, 12.357], [3.949, 4.829, 5.912], [0.362, 1.265, 5.562], [1.901, 1.433, 6.05], [4.692, 8.739, 5.428], [6.73, 6.177, 12.432], [2.369, 4.428, 6.042], [1.282, 1.474, 12.087], [0.579, 6.617, 7.486], [0.545, 6.604, 11.862], [5.256, 5.569, 12.848], [9.398, 4.539, 7.263], [5.057, 4.369, 8.112], [8.849, 8.543, 6.107], [2.846, 0.21, 5.536], [0.878, 9.28, 12.101], [0.757, 1.27, 8.799], [10.086, 7.746, 5.386], [2.122, 8.178, 5.907], [9.382, 0.547, 11.698], [8.857, 5.112, 11.553], [7.41, 8.107, 5.475], [7.438, 3.297, 8.488], [5.411, 2.743, 10.117], [5.612, 6.641, 6.721], [4.861, 7.918, 9.623], [2.466, 7.877, 10.618], [5.364, 5.053, 6.682], [0.646, 4.019, 11.913], [4.513, 2.863, 11.442], [6.166, 9.104, 7.546], [8.04, 3.655, 7.011], [2.998, 3.27, 11.095], [0.125, 5.2, 9.599], [8.89, 8.237, 9.289], [9.86, 1.13, 7.995], [0.445, 0.211, 11.466], [4.495, 1.321, 11.989], [0.817, 2.604, 9.729], [2.357, 2.89, 5.488], [8.233, 9.61, 9.835], [7.555, 5.946, 11.04], [6.804, 4.389, 6.2], [1.467, 2.832, 11.19], [1.598, 4.3, 7.497], [4.485, 9.199, 11.851], [5.981, 8.136, 6.238], [6.767, 0.166, 11.751], [1.528, 5.65, 5.287], [5.238, 0.05, 11.262], [9.491, 1.085, 6.408], [6.121, 3.864, 9.212], [8.904, 10.156, 5.956], [3.611, 9.394, 7.734], [0.962, 7.053, 5.968], [5.087, 3.981, 12.456], [10.418, 8.116, 9.846], [8.031, 7.025, 9.952], [0.903, 0.097, 9.902], [6.515, 5.051, 10.204], [8.197, 9.885, 11.462], [4.023, 7.835, 11.02], [8.875, 8.168, 7.682], [4.966, 9.235, 8.625], [0.256, 5.11, 8.001], [4.251, 6.539, 11.974], [10.419, 5.275, 11.188], [3.306, 9.262, 6.134], [0.926, 7.98, 11.091], [5.106, 10.492, 9.648], [8.444, 2.309, 6.188], [2.524, 6.656, 24.651], [2.479, 0.255, 21.108], [2.52, 1.407, 24.654], [9.536, 7.945, 20.818], [6.022, 9.096, 24.71], [9.489, 0.2, 21.043], [4.269, 1.446, 22.7], [7.947, 5.376, 19.02], [9.522, 5.285, 23.179], [4.272, 2.699, 24.284], [0.773, 7.948, 24.281], [9.565, 4.094, 19.464], [7.771, 7.949, 24.281], [0.777, 0.067, 19.326], [0.821, 6.769, 20.47], [8.086, 7.886, 18.712], [7.771, 1.449, 22.699], [0.772, 2.698, 24.282], [0.815, 1.62, 20.588], [2.522, 9.097, 24.713], [0.699, 1.73, 15.594], [0.773, 4.17, 22.893], [0.768, 1.448, 22.698], [2.522, 3.848, 24.711], [9.52, 6.653, 24.652], [7.769, 6.698, 22.697], [9.649, 10.02, 17.295], [9.52, 9.34, 19.29], [6.02, 6.655, 24.651], [9.522, 3.844, 24.705], [0.772, 8.107, 18.902], [2.524, 0.035, 23.185], [0.598, 0.844, 17.295], [6.022, 1.406, 24.654], [6.022, 5.285, 23.18], [7.815, 2.829, 19.12], [9.488, 5.445, 21.083], [7.856, 6.794, 20.525], [4.054, 1.6, 20.615], [7.771, 9.422, 22.894], [6.022, 0.035, 23.184], [9.522, 9.093, 24.705], [6.022, 3.847, 24.708], [7.943, 1.471, 20.621], [4.27, 6.696, 22.694], [0.489, 5.397, 18.988], [6.044, 0.583, 21.069], [2.605, 5.565, 20.964], [7.729, 0.019, 19.243], [4.272, 4.17, 22.894], [4.271, 7.947, 24.281], [4.232, 0.098, 19.273], [5.964, 5.561, 20.859], [7.772, 2.699, 24.282], [6.176, 7.574, 17.971], [6.298, 4.177, 18.727], [4.272, 9.42, 22.895], [6.523, 3.785, 16.686], [2.545, 9.34, 19.142], [4.123, 6.85, 20.57], [9.523, 0.035, 23.182], [0.776, 9.421, 22.895], [2.522, 5.284, 23.181], [7.771, 4.171, 22.892], [3.955, 7.79, 18.76], [9.614, 2.774, 20.991], [5.04, 2.922, 19.493], [2.506, 8.074, 20.828], [2.424, 2.709, 20.337], [9.522, 1.403, 24.654], [0.771, 6.696, 22.697], [5.187, 5.681, 17.83], [6.955, 6.88, 16.231], [10.095, 7.258, 16.343], [5.962, 5.372, 16.026], [2.622, 4.048, 17.703], [2.221, 10.178, 17.257], [6.061, 8.09, 20.215], [2.856, 0.202, 14.518], [5.951, 9.885, 19.455], [5.046, 5.667, 14.43], [0.167, 2.481, 18.606], [6.408, 8.716, 14.279], [5.893, 9.398, 17.527], [7.322, 1.081, 16.588], [9.328, 3.015, 14.075]]}, "structure_after_r2SCAN": {"cell_angstrom": [10.5, 10.5, 30.0], "elements": "O O O O Si O O Si O O O Si O O Si O O Si O O O O O O O O O O Si O Si O Si O O Si O Si O O O O Si O Si O O Si O O Si Si Si O O Si O O O O O Si Si O Si Si O Si Si Si O O O O O O O O O O Hf Hf Hf Hf Hf O Hf O O Hf Hf O O O O O O O O Hf O O O Hf Hf O Hf O O Hf Hf O Hf O O Hf O O O O O O Hf O O Hf Hf Hf O O Hf Hf Hf O Hf O O O O O O O O O O Cs Ga Cs O O Cs Ga O O Cs O Cs Cs", "tags": "01000010101100001000110010110110011101110110101010101000111111100011011021212121222121112212122222112212122111122221211112211211211122221111122111111111111111", "positions_angstrom": [[1.927, 1.31, 7.683], [8.357, 8.569, 12.226], [3.949, 4.829, 5.912], [0.362, 1.265, 5.562], [1.901, 1.433, 6.05], [4.692, 8.739, 5.428], [6.605, 6.233, 12.41], [2.369, 4.428, 6.042], [1.252, 1.466, 12.084], [0.579, 6.617, 7.486], [0.616, 6.593, 11.82], [5.121, 5.602, 12.787], [9.398, 4.539, 7.263], [5.057, 4.369, 8.112], [8.849, 8.543, 6.107], [2.846, 0.21, 5.536], [0.851, 9.267, 12.086], [0.757, 1.27, 8.799], [10.086, 7.746, 5.386], [2.122, 8.178, 5.907], [9.362, 0.512, 11.664], [8.832, 5.249, 11.578], [7.41, 8.107, 5.475], [7.438, 3.297, 8.488], [5.371, 2.747, 10.103], [5.612, 6.641, 6.721], [4.849, 7.904, 9.576], [2.435, 7.964, 10.517], [5.364, 5.053, 6.682], [0.557, 3.999, 11.896], [4.483, 2.858, 11.443], [6.166, 9.104, 7.546], [8.04, 3.655, 7.011], [2.959, 3.271, 11.125], [0.088, 5.192, 9.591], [8.84, 8.245, 9.289], [9.86, 1.13, 7.995], [0.434, 0.199, 11.462], [4.474, 1.312, 11.979], [0.817, 2.602, 9.721], [2.357, 2.89, 5.488], [8.193, 9.643, 9.775], [7.494, 6.017, 11.055], [6.804, 4.389, 6.2], [1.426, 2.83, 11.207], [1.598, 4.3, 7.497], [4.489, 9.16, 11.823], [5.981, 8.136, 6.238], [6.753, 0.175, 11.731], [1.528, 5.65, 5.287], [5.213, 0.035, 11.267], [9.491, 1.085, 6.408], [6.118, 3.862, 9.223], [8.904, 10.156, 5.956], [3.611, 9.394, 7.734], [0.962, 7.053, 5.968], [5.078, 3.984, 12.432], [10.36, 8.103, 9.849], [7.928, 7.049, 9.893], [0.896, 0.092, 9.892], [6.533, 5.029, 10.217], [8.164, 9.878, 11.407], [3.979, 7.838, 10.955], [8.875, 8.168, 7.682], [4.966, 9.235, 8.625], [0.256, 5.11, 8.001], [4.134, 6.469, 11.793], [10.393, 5.298, 11.189], [3.306, 9.262, 6.134], [0.916, 7.991, 11.06], [5.093, 10.489, 9.645], [8.444, 2.309, 6.188], [1.767, 6.86, 24.608], [1.717, 0.447, 21.045], [1.763, 1.611, 24.611], [8.778, 8.164, 20.771], [5.265, 9.3, 24.666], [8.739, 0.403, 20.99], [3.512, 1.65, 22.656], [7.25, 5.604, 18.958], [8.766, 5.489, 23.136], [3.515, 2.904, 24.24], [0.016, 8.152, 24.238], [8.808, 4.284, 19.426], [7.014, 8.153, 24.238], [0.009, 0.281, 19.257], [0.058, 6.958, 20.44], [7.299, 8.13, 18.689], [7.014, 1.653, 22.656], [0.015, 2.902, 24.239], [0.05, 1.815, 20.545], [1.766, 9.301, 24.67], [0.101, 1.85, 15.508], [0.017, 4.374, 22.85], [0.011, 1.652, 22.654], [1.765, 4.052, 24.668], [8.764, 6.857, 24.608], [7.012, 6.903, 22.653], [8.913, 10.176, 17.211], [8.757, 9.549, 19.243], [5.263, 6.86, 24.608], [8.765, 4.048, 24.661], [0.017, 8.308, 18.891], [1.767, 0.239, 23.141], [-0.136, 1.001, 17.222], [5.265, 1.611, 24.611], [5.265, 5.489, 23.137], [7.015, 3.079, 19.168], [8.743, 5.658, 21.037], [7.122, 7.012, 20.464], [3.291, 1.806, 20.579], [7.015, 9.626, 22.85], [5.265, 0.24, 23.14], [8.766, 9.297, 24.662], [5.266, 4.051, 24.665], [7.194, 1.678, 20.598], [3.513, 6.901, 22.651], [-0.26, 5.592, 18.95], [5.286, 0.779, 21.022], [1.847, 5.772, 20.91], [6.98, 0.26, 19.183], [3.515, 4.374, 22.851], [3.515, 8.151, 24.238], [3.478, 0.318, 19.213], [5.218, 5.751, 20.721], [7.015, 2.904, 24.239], [5.35, 7.836, 17.947], [5.521, 4.454, 18.819], [3.515, 9.624, 22.852], [5.823, 3.984, 16.768], [1.775, 9.565, 19.15], [3.345, 7.066, 20.533], [8.767, 0.239, 23.138], [0.019, 9.625, 22.852], [1.765, 5.489, 23.138], [7.014, 4.376, 22.849], [3.195, 8.008, 18.715], [8.874, 2.977, 20.956], [4.263, 3.133, 19.474], [1.753, 8.281, 20.806], [1.652, 2.896, 20.271], [8.765, 1.607, 24.611], [0.014, 6.9, 22.654], [4.429, 5.901, 17.778], [6.246, 7.109, 16.267], [9.336, 7.177, 16.534], [5.342, 5.557, 16.068], [1.882, 4.242, 17.704], [1.478, 10.332, 17.24], [5.288, 8.329, 20.172], [2.703, 0.483, 14.912], [5.204, 10.131, 19.418], [4.725, 5.756, 14.311], [-0.636, 2.667, 18.515], [6.481, 8.944, 14.363], [5.135, 9.65, 17.437], [6.641, 1.397, 16.607], [8.836, 2.847, 13.758]]}, "run_times": ["melt and quench of 2 cells with the learned potential PET-MAD, 64 runs (158 atoms): 3,193 to 6,081 s each on 4 vCPUs (AMD EPYC).", "r²SCAN relaxation, 125 runs (158 atoms): 126 to 1,366 s each on 16 vCPUs (AMD EPYC, Intel Xeon).", "HSE06 single point, 4 runs (158 atoms): 643 to 978 s each on 16 vCPUs (AMD EPYC, Intel Xeon)."]}